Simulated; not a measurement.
{"formula": "C13H16N2O2S", "space_group": "P-1", "property": "band gap", "method": {"name": "HSE06, without phonons or spin–orbit coupling, but for the values that name the coupling", "program": "dft", "known_error": ""}, "notes": ["HSE06's band edges were sought on its k-mesh, at points where the ground state's bands lie at or near their edges, and where its own levels pointed to a narrower gap. So a place that symmetry doesn't fix is usually taken from those bands, and is only rough.", "Coordinates of k are in the reciprocal axes of the conventional cell."], "structure": {"cell": {"a": 7.401, "b": 9.565, "c": 10.323, "alpha": 64.96, "beta": 77.52, "gamma": 69.23}, "sites": [["C", "2i", 0.0631, 0.1573, 0.3618], ["C", "2i", 0.0726, 0.3266, 0.2784], ["C", "2i", 0.1832, 0.3659, 0.1373], ["C", "2i", 0.1904, 0.5249, 0.0591], ["C", "2i", 0.1908, -0.0005, 0.8702], ["C", "2i", 0.2218, 0.2364, 0.6485], ["C", "2i", 0.2791, 0.2501, 0.0771], ["C", "2i", 0.2916, 0.5643, 0.9267], ["C", "2i", 0.3001, 0.0542, 0.7236], ["C", "2i", 0.3326, 0.3073, 0.5103], ["C", "2i", 0.3736, 0.5751, 0.3423], ["C", "2i", 0.3831, 0.2879, 0.9444], ["C", "2i", 0.3916, 0.4464, 0.8683], ["H", "2i", 0.0139, 0.113, 0.2979], ["H", "2i", 0.0351, 0.8457, 0.5426], ["H", "2i", 0.0378, 0.0232, 0.8599], ["H", "2i", 0.0708, 0.2701, 0.6248], ["H", "2i", 0.1154, 0.6159, 0.1045], ["H", "2i", 0.2078, 0.0759, 0.3929], ["H", "2i", 0.1961, 0.0657, 0.9328], ["H", "2i", 0.2002, 0.5279, 0.5285], ["H", "2i", 0.2155, 0.297, 0.7192], ["H", "2i", 0.2515, 0.8715, 0.9338], ["H", "2i", 0.2734, 0.1268, 0.1342], ["H", "2i", 0.2893, -0.0063, 0.6576], ["H", "2i", 0.2992, 0.6868, 0.8664], ["H", "2i", 0.4548, 0.0219, 0.7347], ["H", "2i", 0.4588, 0.1965, 0.9003], ["H", "2i", 0.4776, 0.6244, 0.6927], ["O", "2i", 0.0097, 0.5676, 0.6725], ["O", "2i", 0.4402, 0.2279, 0.4409], ["N", "2i", 0.2994, 0.4722, 0.4658], ["N", "2i", 0.4925, 0.502, 0.736], ["S", "2i", 0.2926, 0.7729, 0.3084]], "relaxed_in": "r²SCAN+rVV10", "starting_structure": "a measured one from the Crystallography Open Database"}, "values": {"band_gap_eV": 3.24, "gap_type": "indirect", "valence_top_at": "zone-boundary point k = (0.5, 0.5, 0.5)", "conduction_bottom_at": "zone-boundary point k = (0, 0.5, 0.5)", "least_direct_gap_eV": 3.36, "least_direct_gap_at": "near k = (0.05, 0.5, 0.3)", "band_gap_with_spin_orbit_eV": 3.24}, "ground_state": {"method": "r²SCAN+rVV10", "program": "dft", "energy_above_hull_meV_per_atom": 148, "band_gap_eV": 2.48, "magnetic_order": "none"}, "notes_on_the_results": {"notes": ["Spin–orbit coupling doesn't change the gap in r²SCAN on this structure, and so is taken not to change HSE06's."]}, "run_times": {"this_property": ["HSE06 single point with band energies (68 atoms, 18 k-points, bands at 7 k-points): 51 s on 32 vCPUs (Intel Xeon).", "r²SCAN single point, 2 runs (68 atoms): 13 s (18 k-points) and 45 s (72 k-points) on 16 vCPUs (Intel Xeon).", "r²SCAN single point with band energies, 3 runs (68 atoms, 18 k-points): from 19 s (bands at 30 k-points) to 55 s (bands at 93 k-points) on 16 vCPUs (Intel Xeon), summing to 1.8 min.", "r²SCAN+SOC single point with band energies (68 atoms, 18 k-points, with a search for the band edges over many further k-points): 45 s on 16 vCPUs (Intel Xeon).", "Together these used 83 vCPU-minutes.", "Of these, the runs added for a study of the band edges with spin–orbit coupling (methods run: r²SCAN, r²SCAN+SOC) used 56 vCPU-minutes.", "A calculation may also rest on runs that weren't added for it."]}}